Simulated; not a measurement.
{"formula": "Cs2OsO2F4", "space_group": "I4/mmm", "property": "electric field gradients and quadrupole couplings", "method": {"name": "r²SCAN", "program": "dft", "known_error": "These runs use's own PAW data, which differ from the ground state's."}, "notes": ["The gradients are for atoms at rest. Vzz is the tensor's principal value of largest size. A coupling is the size of eQVzz/h, for the isotope's tabulated quadrupole moment Q (Stone, IAEA, INDC(NDS)-0833, 2021).", "Spin–orbit coupling is left out, which can move the gradients at and beside Os. In our tests it moved some heavy elements' by next to nothing, and Bi's in Bi₂Se₃ by over half.", "We haven't compared a gradient at Os with measurement, so the known error doesn't cover it.", "The remaining notes are on the crystal's structure and ground state.", "The gap in r²SCAN is typically 20 to 30% too narrow, by our tests."], "caution": "The crystal's structure or ground state is in some doubt; see the notes after the results.", "structure": {"cell": {"a": 6.551, "c": 8.749}, "sites": [["Cs", "4d", 0, 0.5, 0.25], ["Os", "2a", 0, 0, 0], ["O", "4e", 0, 0, 0.1986], ["F", "8h", 0.2137, 0.2137, 0]], "relaxed_in": "r²SCAN", "starting_structure": "a calculated one, made by putting other elements into a structure from the Materials Project or the Crystallography Open Database and relaxing it with the learned potential PET-OMat"}, "values": {"sites": {"Cs": {"Vzz_1e21_V_per_m2": -0.21, "asymmetry": 0.0, "isotope": "133Cs", "quadrupole_coupling_size_MHz": 0.017, "highest_NQR_line_MHz": 0.004}, "Os": {"Vzz_1e21_V_per_m2": -47.0, "asymmetry": 0.0, "Vzz_axis": "along c (towards a neighbouring O)", "isotope": "189Os", "quadrupole_coupling_size_MHz": 977, "highest_NQR_line_MHz": 489}, "O": {"Vzz_1e21_V_per_m2": -8.01, "asymmetry": 0.0, "isotope": "17O", "quadrupole_coupling_size_MHz": 4.96, "highest_NQR_line_MHz": 1.49}, "F": {"Vzz_1e21_V_per_m2": 15.6, "asymmetry": 0.18}}}, "ground_state": {"method": "r²SCAN", "program": "dft", "energy_above_hull_meV_per_atom": 9, "magnetic_order": "none"}, "notes_on_the_results": {"notes": ["By Löwdin's projections in the DFT code, Os's d orbitals hold 5.58 electrons, and dxy + dx²−y² − (dxz + dyz)/2 − dz² is +0.81, with z along the axis of Vzz. These counts move charge from anions to cations, so they compare only between sites with like neighbours, and to about 0.03 electron. A positive imbalance makes Vzz more positive, but uneven p orbitals, which aren't counted, often outweigh it.", "The remaining notes are on the crystal's structure and ground state.", "The crystal lies 9 meV per atom above another structure of this formula, one from Alexandria in space group C2/m."]}, "run_times": {"this_property": ["r²SCAN single point with electric field gradients (9 atoms, 192 k-points): 12 s on 4 vCPUs (Intel Xeon).", "r²SCAN single point (9 atoms, 192 k-points): 16 s on 4 vCPUs (Intel Xeon).", "Together these used 1.9 vCPU-minutes."]}}